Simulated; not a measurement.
{"fragment": "SiCl3", "formula": "SiCl3", "face": "NbSi₂(10-12)", "about": "Part of a network of reactions for the thermal atomic layer deposition of NbSi2 on itself. The slab was cut from the crystal at rev-vdW-DF2's lattice (a = 4.810, c = 6.607 Å), and is 7.6 Å thick, with its lowest 52% of atoms held and Si outermost. In rev-vdW-DF2 it had the lowest surface energy, by only 1 to 3%, of 24 endings of 6 low-index faces that aren't polar, each in its smallest cell, at chemical potentials midway between those of the film's equilibria with its two neighbouring solids. In rev-vdW-DF2's tests of this slab with Cl, CO and an adatom, a finer k-mesh than the energies' moved an energy of adsorption by up to 0.006 eV (0.5%), a wider cell (where the site was the same) by 0.01 eV (1.0%), and more held layers by 0.03 eV (2.5%), where the percentages are of those energies' mean size.", "method": "Plane-wave PAW DFT. rev-vdW-DF2 made the structures and vibrations, from starts that learned potentials proposed, and r²SCAN+rVV10, optB88-vdW and RPBE are single points on those structures. optB88-vdW is close kin to rev-vdW-DF2, so their agreement shows little, and RPBE has no dispersion, so it binds large fragments too weakly. A star marks what is adsorbed. Each fragment is alone in its cell on a clean face, where a film that grows is crowded and rough. Energies are electronic, with no zero-point energy unless they say so. The slab is Nb27Si60, with its lowest 45 atoms held, in a cell of 1.53 nm² by 25 Å, with a dipole correction. Its k-mesh is 2×2 shifted for structures and 3×3 shifted for energies, which are extrapolated from a Gaussian smearing of 0.2 eV. Each energy had a search for lower electronic states. rev-vdW-DF2's also tested for a magnet, and the other methods have spin only where it found one. Free molecules and solids were relaxed in rev-vdW-DF2 too, in cells and meshes of their own, and each method has one cutoff for them and the slab. Atoms count as bonded within 1.22 times the sum of their covalent radii plus 0.1 Å, and hollows of different stacking aren't told apart. Wavenumbers are with the slab held still, so by the reduced mass the stretch of a bond to one of its atoms is too low, by up to about half where that atom is much the lighter.", "search": "The learned potential PET-MAD relaxed 112 starts, which were made by docking it at random sites. It then tried 64 changes to the lowest. Another learned potential relaxed 144 more starts. DFT relaxed 5 of the proposed structures.", "known_errors": ["Against 9 binding energies of H, O and small molecules on Ru, Rh and Ir, derived from measurements, the mean absolute error was 0.33 eV (29% of the mean size) in rev-vdW-DF2, 0.49 (43%) in r²SCAN+rVV10, 0.33 (29%) in optB88-vdW and 0.29 (25%) in RPBE. In rev-vdW-DF2, all of them were too strong. RPBE's error is mostly that of NH₃ and two alkanes, which it binds too weakly or not at all. In rev-vdW-DF2, 7 differences between them of over 0.2 eV (0.61 on average) were 25% off, and 100% had the right sign. So rev-vdW-DF2 missed our pass mark (0.2 eV and 25%, with differences under 50% off and 85% right in sign). Trends between faces are barely tested. No measured case had a halogen, a precursor or a large ligand, or was on Mo or a compound.", "A random 75 early fragments were searched again, about three times as hard and from another seed. In rev-vdW-DF2 that found a state over 0.1 eV lower (3% of a mean formation energy) in 6 of them, by at most 0.8 eV. The larger ones among them had had about 50 to 65 starts on PET-MAD, where later ones have 112."], "first_starts_that_became_something_else_on_PET-MAD": {"SiCl2* + Cl*": 20, "SiCl* + 2 Cl*": 5}, "formation_energy_eV": {"reaction": "3 HCl(g) + SiH4(g) → SiCl3* + 3.5 H2(g)", "rev-vdW-DF2": -3.3, "r²SCAN+rVV10": -3.3, "optB88-vdW": -3.36, "RPBE": -2.08, "range": "1.28 eV, 43% of their mean size (0.06 eV without RPBE)", "signs": "agree"}, "in_rev-vdW-DF2": {"bonded": "Si to 1 Nb; Cl to 1 Nb", "bonds_to_the_slab_Å": {"Si2–Nb(s)": [2.6], "Cl3–Nb(s)": [2.86]}, "own_bonds_Å": {"Cl1–Si2": 2.1, "Si2–Cl3": 2.23, "Si2–Cl4": 2.11}, "bader_charge_e": -0.55, "bader_charges_e": {"Cl1": -0.72, "Si2": 1.6, "Cl3": -0.7, "Cl4": -0.73}, "work_function_eV": {"clean": 4.98, "with_it": 5.28}, "d_band_centre_of_the_bonded_atoms_when_clean_eV": 0.62, "largest_move_of_a_slab_atom_Å": 0.17, "wavenumbers_cm-1": "33 45 54 99 108 129 162 176 242 340 468 473", "poses_and_their_eV_above_it_on_the_structures_mesh": [["Si to 1 Nb; Cl to 1 Nb", 0.0], ["Si to 1 Nb", 0.05], ["Cl to 1 Nb; Si to 1 Nb", 0.1], ["Si to 1 Nb and 1 Si; Cl to 1 Nb", 0.24]], "structure_Å": "Cl1 0.00 0.00 3.05; Si2 -1.49 -0.71 1.74; Cl3 -2.84 1.06 1.67; Cl4 -2.57 -1.97 3.04; Nb(s) -0.94 -1.28 -0.73; Nb(s) -2.35 1.62 -1.09"}, "run_times": ["a search for a fragment's poses with the learned potential PET-MAD (91 atoms): 739 s on 16 vCPUs (AMD EPYC).", "relaxations with a learned potential, and not DFT (91 atoms): 12 s on one shared H100.", "rev-vdW-DF2 relaxation of a slab, 6 runs (87 to 91 atoms): 33 to 162 s each on 16 vCPUs (AMD EPYC).", "rev-vdW-DF2 single point on a slab, with a search for lower electronic states, 4 runs (87 to 91 atoms): 16 to 292 s each on 16 vCPUs (AMD EPYC).", "r²SCAN+rVV10 single point on a slab, with a search for lower electronic states, 2 runs (87 to 91 atoms): 89 to 174 s each on 16 vCPUs (AMD EPYC).", "optB88-vdW single point on a slab, with a search for lower electronic states, 2 runs (87 to 91 atoms): 45 to 48 s each on 16 vCPUs (AMD EPYC).", "RPBE single point on a slab, with a search for lower electronic states, 2 runs (87 to 91 atoms): 24 to 34 s each on 16 vCPUs (AMD EPYC).", "rev-vdW-DF2 force constants of an adsorbate by finite differences in the DFT code (91 atoms): 390 s on 16 vCPUs (AMD EPYC)."]}